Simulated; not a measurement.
{"formula": "Ag2GaAlSe4", "space_group": "I-4", "property": "surface energy and band edges", "of": {"face": "(1 0 1)", "terminations": ["Ag, with Se at 0.65 Å, Ag at 1.31 Å, Se at 2.15 Å and Ga at 2.62 Å beneath it as cut", "Se, with Al at 0.48 Å beneath it as cut"]}, "method": {"name": "r²SCAN+rVV10 on a slab, with HSE06 for the band edges that are marked so", "program": "dft", "known_error": "In our tests on ten faces, ionisation energies were on average 0.4 eV off in HSE06 and 0.8 in r²SCAN, and up to 1.1 and 1.7 too low (MgO), and seven faces' affinities 0.3 and 0.4 eV off on average, and up to 0.9 and 1.2; the surface energy is untested."}, "notes": ["The cut breaks 8.1 Ag–Se (2.64 Å) and 2.7 Al–Se (2.39 Å) bonds per nm², for the two new faces together.", "The slab's two sides differ, so its energy and stress are their means, and any pair of numbers is in the order of the terminations.", "The slab is bare and stoichiometric. A learned potential (PET-OMat) chose its cut and starting positions, from which r²SCAN+rVV10 relaxed it, with its middle held. A reconstruction may have been missed.", "The remaining notes are on the crystal's structure and ground state.", "r²SCAN+rVV10 puts Cu's and Ag's filled d levels too high, so such a compound's gap is typically 0.6 to 1.1 eV too narrow, and can close."], "caution": "Some of these results are doubtful; see the notes after them.", "values": {"mean_surface_energy_J_per_m2": 0.54, "ionisation_energy_eV": [5.57, 5.91], "electron_affinity_eV": [4.28, 4.61], "ionisation_energy_hse06_eV": [5.91, 6.28], "electron_affinity_hse06_eV": [4.02, 4.4], "mean_tensile_surface_stress_averaged_over_directions_N_per_m": 0.1, "outer_atoms_move_out_from_slab_middle_A": [{"Ag": -0.92}, {"Se": -0.09}]}, "structure": {"cell": {"a": 5.985, "c": 10.886}, "sites": [["Ag", "2a", 0, 0, 0], ["Ag", "2c", 0, 0.5, 0.25], ["Ga", "2b", 0, 0, 0.5], ["Al", "2d", 0, 0.5, 0.75], ["Se", "8g", 0.2163, 0.2509, 0.6259]], "relaxed_in": "r²SCAN+rVV10", "starting_structure": "a calculated one from the Open Quantum Materials Database", "slab": {"atoms": 32, "thickness_A": 21.0, "surface_cell": {"a": 5.98, "b": 6.89, "gamma": 115.7}}}, "ground_state": {"method": "r²SCAN+rVV10", "program": "dft", "energy_above_hull_meV_per_atom": 1, "magnetic_order": "none"}, "notes_on_the_results": {"notes": ["Relaxing forms new Ag–Ag bonds of 2.86 Å.", "It moves Ag atoms by up to 1.1 Å, so the values are of a face that has rearranged, and may no longer end as it was cut.", "Another cut of this face gives 0.49 J/m², as the mean of its two sides."]}, "run_times": {"this_property": ["The learned potential PET-OMat, first guess at the structure, which DFT may not use (8 atoms): 8 s on 4 vCPUs (AMD EPYC).", "The learned potential PET-OMat, screening and relaxations of candidate slabs, 3 runs (at most 128 atoms): from 72 s (1 face) to 8.1 min (14 faces) on 16 vCPUs, summing to 11 min.", "r²SCAN+rVV10 single point, 17 runs: from 7 s (16 atoms, 48 k-points) to 13 min (144 atoms, 20 k-points, cell with vacuum) on 16 vCPUs (AMD EPYC), summing to 25 min.", "r²SCAN+rVV10 single point, 6 runs: from 11 s (8 atoms, 54 k-points) to 32 s (24 atoms, 6 k-points, cell with vacuum) on 4 vCPUs (AMD EPYC), summing to 2.1 min.", "r²SCAN+rVV10 relaxation in a fixed cell, 8 runs (cell with vacuum): from 18 s (24 atoms, 9 k-points, 4 steps) to 83 s (72 atoms, 3 k-points, 8 steps) on 16 vCPUs (AMD EPYC), summing to 5.6 min.", "r²SCAN+rVV10 single point with band energies, 4 runs (cell with vacuum): from 58 s (32 atoms, 12 k-points, bands at 29 k-points) to 3.7 min (72 atoms, 8 k-points, bands at 22 k-points) on 16 vCPUs (AMD EPYC), summing to 7.1 min.", "r²SCAN+rVV10 single point with band energies, 2 runs (8 atoms, bands at 1 k-point): 7 s (32 k-points) and 9 s (75 k-points) on 4 vCPUs (AMD EPYC).", "HSE06 single point with band energies (8 atoms, 75 k-points, bands at 2 k-points): 35 s on 16 vCPUs (AMD EPYC).", "HSE06 single point, 4 runs (cell with vacuum): from 4.5 min (24 atoms, 4 k-points) to 19 min (48 atoms, 3 k-points) on 16 vCPUs (AMD EPYC), summing to 38 min.", "Together these used 23 vCPU-hours.", "These runs were for 5 cuts of its faces together."]}}